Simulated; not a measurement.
{"material": "Pmmn Ag₃Sn(100) on Pm-3m PrHg(110)", "family": "joints between two conductors", "design": {"substrate": "PrHg", "film": "Ag3Sn", "fit": 1}, "method": "One abrupt interface between two stoichiometric slabs in vacuum, at 0 K, with the film strained to the substrate. Indices are on the axes of each space group's standard setting. Each crystal was relaxed beforehand in r²SCAN+rVV10 in VASP. The learned potential PET-MAD ranked its faces and endings, and with D3 chose the arrangement, and but for magnetic metals and some other magnets set the film's thinning and inner displacements and each slab's far face, which DFT holds as they are. r²SCAN+rVV10 in our DFT code (PAW, 480 eV, dipole correction) relaxed up to 6 Å on each side of the interface, and the same atoms of each slab alone, for up to three pairs of endings. The values are those of the pair with the highest work of separation less the cost of its two cuts, which is the potential's less what the bare slabs gain in DFT.", "check_against_measurements": {"summary": "The works were compared with published values for 30 pairs. The 6 pairs of solid elements, whose values rest on estimated surface energies, were 0.27 J/m² off (root mean square), but the 24 of a metal on a carbide, nitride or boride, mostly measured as liquid drops and then raised by 28% (the median by which the solid metals' calculated surface energies exceed their liquids' measured surface tensions), were 1.3 J/m² too high on average, and their differences hardly beat predicting none (1.15 against 1.26 J/m²). The work functions of 41 faces, nearly all of elements, were 0.31 eV off, and 0.11 eV too low on average. Works between other compounds, and the distance, are unchecked. About a fifth of the library was added after this comparison: most of its magnets, ordered alloys and semimetals, every crystal of over 24 atoms, and those with Pr, Nd or a noble gas.", "properties": {"work of separation": {"bar": "missed, with an error in a change of 1.18 J/m², against a bar of 0.45 and 1.44 for predicting no change", "least_change_taken_as_resolved": "1.45 J/m²"}, "contact potential": {"bar": "missed, with an error in a change of 0.41 eV, against a bar of 0.30 and 0.82 for predicting no change", "least_change_taken_as_resolved": "0.45 eV"}}}, "warnings": ["The 4f electrons of Pr are held in the core, as for a trivalent atom, by pslibrary's PAW files with an added f projector that was set by agreement with VASP.", "Nothing tests how far the two crystals would react in time, or whether this interface could be grown. Other faces, endings or oxygen contents can give very different values."], "substrate": {"formula": "PrHg", "space_group": "Pm-3m", "lattice_lengths_A": [3.825, 3.825, 3.825], "face": "(110)", "cells_in_the_ending": 1, "outer_planes_before_relaxing": "PrHg, PrHg at 2.7 Å", "on_the_relaxed_bare_face": "each element's outermost atom lies at a depth of 0.0 Å for Pr and 0.1 Å for Hg", "bare_work_function_eV": 3.42}, "film": {"formula": "Ag3Sn", "space_group": "Pmmn", "lattice_lengths_A": [4.764, 6.022, 5.165], "face": "(100)", "cells_in_the_ending": 1, "outer_planes_before_relaxing": "Ag₃Sn, Ag₃Sn at 2.4 Å", "on_the_relaxed_bare_face": "each element's outermost atom lies at a depth of 0.0 Å for Sn and 0.1 Å for Ag", "note": "The lattice lengths are the unstrained crystal's, and the bare levels the strained film's.", "bare_work_function_eV": 4.56}, "fit": "2 cells of Ag₃Sn(100) on 3 of PrHg(110), with [001] along [1-10], in 62.1 Å² and 70 atoms; the film is strained by +4.7% and −4.7% in the plane and +0.4% along its normal", "values": {"work_of_separation_J_per_m2": 1.86, "shortest_distance_across_A": 2.9, "contact_potential_eV": 1.14}, "standard_errors": {}, "definitions": {"work_of_separation_J_per_m2": "The energy to part the interface into two relaxed slabs, with the film still strained.", "shortest_distance_across_A": "The shortest distance between an atom of the substrate and one of the film.", "contact_potential_eV": "The film's work function less the substrate's, on the bare faces that join."}, "search": ["the learned potential PET-MAD, with D3's dispersion, relaxed 32 placings, and has a work of separation of 1.94 J/m² for this one", "PrHg ends, before relaxing and in one cell of its face, in PrHg, PrHg at 2.7 Å", "Ag₃Sn ends, before relaxing and in one cell of its face, in Ag₃Sn, Ag₃Sn at 2.4 Å", "the potential has no spin, and was given La in place of Pr"], "other_endings": [], "bonding": "shortest distance across 2.90 Å (Ag–Hg, the film's atom first); contacts within 1.17 times their covalent radii and 0.7 Å of both atoms' shortest: Ag–Hg 9.7 per nm² at 2.90–3.15 Å, Ag–Pr 9.7 per nm² at 3.10–3.31 Å, Sn–Pr 4.8 per nm² at 3.12–3.42 Å, Sn–Hg 1.6 per nm² at 3.17 Å", "structure": {"cell_A": [[0.0, 5.41, 0.0], [-11.475, 0.0, 0.0], [0.0, 0.0, 38.4]], "symbols": "Pr Hg Pr Hg Pr Hg Pr Hg Pr Hg Pr Hg Pr Hg Pr Hg Pr Hg Pr Hg Pr Hg Pr Hg Pr Hg Pr Hg Pr Hg Ag Ag Ag Sn Ag Ag Ag Sn Ag Ag Ag Sn Ag Ag Ag Sn Ag Ag Ag Sn Ag Ag Ag Sn Ag Ag Ag Sn Ag Ag Ag Sn Ag Ag Ag Sn Ag Ag Ag Sn", "substrate_atoms": 30, "positions_from_the_learned_potential_A": [[-7.65, 5.39, 7.38], [-5.74, 2.69, 7.57], [-7.65, 2.7, 10.29], [-5.73, 0.0, 10.05], [-7.65, 0.0, 13.01], [-5.74, 2.7, 13.01], [-7.68, 2.71, 15.87], [-5.74, 0.01, 15.69], [-7.55, 0.0, 18.53], [-5.73, 2.7, 18.68], [-3.83, 5.39, 7.38], [-1.92, 2.69, 7.57], [-3.82, 2.7, 10.29], [-1.9, 0.0, 10.05], [-3.83, 0.0, 13.01], [-1.91, 2.7, 13.01], [-3.89, 2.71, 15.91], [-1.92, 0.01, 15.68], [-3.71, 5.34, 18.53], [-1.79, 2.69, 18.66], [-0.0, 5.39, 7.38], [-9.57, 2.69, 7.57], [-11.47, 2.7, 10.29], [-9.56, 0.0, 10.05], [0.0, 0.0, 13.01], [-9.56, 2.7, 13.01], [-0.07, 2.72, 15.87], [-9.56, 0.02, 15.68], [-11.33, 0.01, 18.53], [-9.49, 2.75, 18.59], [-0.84, 1.21, 30.81], [-10.87, 3.82, 30.74], [-2.28, 3.82, 30.75], [-3.71, 1.16, 31.02], [-3.71, 4.82, 28.42], [-10.86, 2.1, 28.42], [-2.3, 2.1, 28.42], [-0.84, 4.82, 28.4], [-0.84, 1.23, 26.02], [-10.89, 3.85, 26.02], [-2.27, 3.84, 26.02], [-3.71, 1.13, 26.02], [-3.71, 4.83, 23.62], [-10.86, 2.05, 23.6], [-2.28, 2.2, 23.65], [-0.81, 4.82, 23.64], [-0.91, 1.25, 21.25], [-10.87, 3.66, 21.2], [-2.21, 4.12, 21.21], [-3.71, 1.6, 21.22], [-6.58, 1.21, 30.81], [-5.13, 3.82, 30.74], [-8.02, 3.82, 30.75], [-9.45, 1.16, 31.02], [-9.45, 4.82, 28.42], [-5.12, 2.1, 28.42], [-8.04, 2.1, 28.42], [-6.58, 4.82, 28.4], [-6.57, 1.23, 26.02], [-5.15, 3.85, 26.02], [-8.01, 3.84, 26.02], [-9.45, 1.13, 26.02], [-9.44, 4.66, 23.62], [-5.14, 2.18, 23.65], [-8.04, 2.05, 23.61], [-6.61, 4.82, 23.63], [-6.51, 1.23, 21.26], [-5.19, 4.11, 21.21], [-8.01, 3.64, 21.19], [-9.44, 0.93, 21.18]], "relaxed_positions_A": [[-7.65, 5.39, 7.38], [-5.74, 2.69, 7.57], [-7.65, 2.7, 10.29], [-5.73, 0.0, 10.05], [-7.65, 0.0, 13.01], [-5.74, 2.7, 13.01], [-7.64, 2.75, 15.71], [-5.74, 0.05, 15.61], [-7.65, 0.03, 18.35], [-5.8, 2.73, 18.45], [-3.83, 5.39, 7.38], [-1.92, 2.69, 7.57], [-3.82, 2.7, 10.29], [-1.9, 0.0, 10.05], [-3.83, 0.0, 13.01], [-1.91, 2.7, 13.01], [-3.82, 2.76, 15.75], [-1.9, 0.04, 15.61], [-3.81, 5.37, 18.4], [-1.82, 2.73, 18.44], [-0.0, 5.39, 7.38], [-9.57, 2.69, 7.57], [-11.47, 2.7, 10.29], [-9.56, 0.0, 10.05], [0.0, 0.0, 13.01], [-9.56, 2.7, 13.01], [-0.01, 2.75, 15.72], [-9.56, 0.04, 15.61], [-11.43, 0.03, 18.36], [-9.55, 2.76, 18.42], [-0.85, 1.14, 30.64], [-10.88, 3.76, 30.58], [-2.3, 3.76, 30.58], [-3.72, 1.1, 30.85], [-3.72, 4.76, 28.25], [-10.87, 2.04, 28.26], [-2.32, 2.04, 28.25], [-0.86, 4.76, 28.23], [-0.85, 1.17, 25.85], [-10.9, 3.78, 25.85], [-2.29, 3.78, 25.85], [-3.72, 1.07, 25.85], [-3.73, 4.79, 23.43], [-10.87, 2.06, 23.44], [-2.29, 2.18, 23.48], [-0.84, 4.81, 23.47], [-0.91, 1.24, 21.06], [-10.89, 3.69, 21.02], [-2.24, 4.04, 20.99], [-3.72, 1.47, 21.13], [-6.59, 1.14, 30.64], [-5.15, 3.76, 30.58], [-8.04, 3.76, 30.58], [-9.46, 1.1, 30.85], [-9.46, 4.76, 28.25], [-5.14, 2.04, 28.26], [-8.06, 2.04, 28.25], [-6.59, 4.76, 28.23], [-6.59, 1.17, 25.85], [-5.17, 3.78, 25.85], [-8.03, 3.78, 25.85], [-9.46, 1.07, 25.85], [-9.46, 4.64, 23.46], [-5.17, 2.17, 23.48], [-8.05, 2.04, 23.42], [-6.62, 4.8, 23.47], [-6.55, 1.18, 21.03], [-5.22, 3.99, 21.01], [-8.03, 3.66, 21.0], [-9.48, 0.95, 21.02]], "largest_force_eV_per_A": 0.028}, "run_times": ["structure search with the learned potential PET-MAD and D3 (70 atoms): 111 s on 16 vCPUs (AMD EPYC).", "r²SCAN+rVV10 relaxation of a slab in our DFT code, 3 runs (30 to 70 atoms): 57 to 420 s each on 16 vCPUs (Intel Xeon).", "r²SCAN+rVV10 single point of a slab in our DFT code, 3 runs (30 to 70 atoms): 116 to 253 s each on 16 vCPUs (Intel Xeon)."]}